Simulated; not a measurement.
{"formula": "Zr2Co2Au", "space_group": "P4/mbm", "property": "relaxed structure and formation energy", "method": {"name": "r²SCAN", "program": "our DFT code", "known_error": "On magnetic metals in our tests, it missed measured formation enthalpies by 0.08 eV per atom and volumes by 2% on average. Its competing phases and elements may have used any of our builds. Put on one zero, their energies agreed within 0.13 meV per atom in nine of ten, but about one magnetic run in fifty ended in another state."}, "notes": ["A learned potential took the relaxation's first steps, and DFT finished it. No distortion of lower symmetry was looked for, except any that an order of spins or orbitals brings, so the crystal may be unstable against one.", "The values with spin–orbit coupling rest on a further run, with no atom moved and the spins started along c. All the others leave it out. In our tests on six compounds, our DFT code and VASP differed by 0.01 eV per atom on average in the coupling's effect on the formation energy.", "The hull is built from a list of measured and predicted phases of these elements, in the same method. Most of those were relaxed by a learned potential and then loosely by DFT, which in a few left the potential's cell as it was.", "In our tests the cohesive energies of 22 transition metals missed by 0.4 eV per atom on average, and a compound carries its elements' errors in proportion.", "The states at the Fermi level are averaged over about 0.1 eV.", "The formation energy is relative to ω-Zr (lower in r²SCAN than its usual form), ferromagnetic fcc Co (lower in r²SCAN than its usual form) and fcc Au.", "Our list of phases has no other structure of this formula, so none was compared.", "r²SCAN puts the magnetic metals Cr, Fe and Co too low in energy beside many of their compounds, so one that has been made can seem unstable, most of all where that element is among its competing phases. In our tests, the formation energies of CoSb, Co₂P, Zr₂Co, HfCo₂, FeGe, FeSi and Cr₃Si lay about 0.1 to 0.2 eV per atom above measured ones, but those of Pt's alloys with Cr or Fe (CrPt₃, FePt, FePt₃ and Fe₃Pt) lay about as far below.", "r²SCAN can give a metal moments that are too large, or that the real one lacks, and can choose the wrong order."], "values": {"formation_energy_eV_per_atom": -0.376, "energy_above_hull_meV_per_atom": 26, "cohesive_energy_eV_per_atom": 5.23, "band_gap_eV": 0.0, "states_at_fermi_level_per_eV_per_atom": 0.62, "unenhanced_sommerfeld_coefficient_mJ_per_K2_per_mol_of_atoms": 1.46, "density_g_per_cm3": 10.05, "volume_Å3_per_atom": 16.43, "magnetic_order": "antiferromagnetic", "kind_of_order_is_decided_in_this_method": true, "net_moment_μB_per_formula_unit": 0.0, "formation_energy_with_spin_orbit_eV_per_atom": -0.392, "band_gap_with_spin_orbit_eV": 0.0, "states_at_fermi_level_with_spin_orbit_per_eV_per_atom": 0.62, "dimensions_of_bonding": 3, "is_polar": false, "nearest_neighbours_Å": {"Co–Co": 2.35, "Zr–Co": 2.62, "Co–Au": 2.82}, "neighbours": {"Zr": "6 Co (2 at 2.62 and 4 at 2.70 Å), 4 Au at 3.07 Å and 2 Zr at 3.31 Å", "Co": "1 Co at 2.35 Å, 6 Zr (2 at 2.62 and 4 at 2.70 Å) and 2 Au at 2.82 Å", "Au": "4 Co at 2.82 Å, 8 Zr at 3.07 Å and 2 Au at 3.31 Å"}, "lowest_mixture_of_other_formulas": [{"formula": "ZrCo", "space_group": "Pm-3m", "share_of_atoms": 0.421, "formation_energy_eV_per_atom": -0.318, "structure_is_from": "the Materials Project"}, {"formula": "Zr7Au10", "space_group": "Cmce", "share_of_atoms": 0.34, "formation_energy_eV_per_atom": -0.652, "structure_is_by_analogy": true}, {"formula": "Zr6Co23", "space_group": "Fm-3m", "share_of_atoms": 0.239, "formation_energy_eV_per_atom": -0.195, "structure_is_from": "the Materials Project"}], "energy_above_that_mixture_meV_per_atom": 26}, "structure": {"cell": {"a": 7.044, "c": 3.312}, "sites": [["Zr", "4g", 0.1786, 0.6786, 0], ["Co", "4h", 0.3821, 0.8821, 0.5], ["Au", "2b", 0, 0, 0.5]], "relaxed_in": "r²SCAN", "before_relaxation": {"source": "a calculated one from the Open Quantum Materials Database", "space_group": "P4/mbm", "cell": {"a": 7.049, "c": 3.299}, "sites": [["Zr", "4g", 0.1682, 0.6682, 0], ["Co", "4h", 0.3698, 0.8698, 0.5], ["Au", "2b", 0, 0, 0.5]]}}, "run_times": {"relaxation_and_ground_state": ["The learned potential PET-OMat, first guess at the structure, which DFT may not use (10 atoms): 11 s on 4 vCPUs (AMD EPYC).", "Our DFT code, r²SCAN single point, 8 runs (10 atoms): from 12 s (72 k-points, spin-polarised) to 51 s (256 k-points, spin-polarised, light settings) on 4 vCPUs (AMD EPYC), summing to 3.8 min.", "Our DFT code, r²SCAN single point, 8 runs (spin-polarised): from 14 s to 41 s (both of those: 20 atoms, 128 k-points, light settings) on 16 vCPUs (AMD EPYC), summing to 3.0 min.", "Our DFT code, r²SCAN relaxation, 3 runs (spin-polarised): from 16 s (10 atoms, 224 k-points, 4 steps) to 37 s (20 atoms, 128 k-points, 5 steps) on 16 vCPUs (AMD EPYC), summing to 72 s.", "Our DFT code, r²SCAN single point with band energies (10 atoms, 500 k-points, bands at 246 k-points, spin-polarised): 31 s on 16 vCPUs (AMD EPYC).", "Our DFT code, r²SCAN single point with density of states (10 atoms, 108 k-points, 864-point k-mesh for the density of states, spin-polarised): 17 s on 16 vCPUs (AMD EPYC).", "Our DFT code, r²SCAN+SOC single point with density of states (10 atoms, 108 k-points, 864-point k-mesh for the density of states): 42 s on 16 vCPUs (AMD EPYC).", "Together these used 1.8 vCPU-hours."]}}